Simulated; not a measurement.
{"subject": "Diffusion of As along the (11-22)[1-100] symmetric tilt boundary of Ru (hcp)", "series": ["Solutes and the host's own atoms diffusing along the (11-22)[1-100] symmetric tilt boundary of Ru (hcp), in which the moving element changes", "Diffusion of As along grain boundaries of Ru (hcp), in which the boundary changes", "Diffusion of As along the (11-22)[1-100] symmetric tilt boundary of metals, in which the host changes"], "method": "Plane-wave PAW r²SCAN, at a cutoff of 450 eV, with no spin–orbit coupling, zero-point energy, tunnelling or entropy. The periodic cell has 176 sites and one defect, 10.1 Å from its images. Its size is fixed, as are the atoms at its second boundary, 12.7 Å away. The perfect crystal's cell has 96 sites, and meshes that are about as dense. A learned potential proposed the defect's forms and the hops between them, some of several atoms at once, within about 4.5 Å of the boundary. An optimiser of ours then relaxed on r²SCAN's forces the forms that might be lowest, and the forms and saddles of the lowest routes, aiming at 0.03 eV/Å, on 4 k-points and with a Gaussian smearing of 0.25 eV. Those runs had no spin. Hops in which atoms pass from site to site in a ring round the cell were left out. Each relaxed hop was traced from end to end, in steps that move no atom by more than about 1 Å, so a short one may have no points but its ends and its top. No frequencies were calculated. Each energy is a single point on 25 k-points, with a search for lower electronic states, extrapolated from a smearing of 0.15 eV. There the program solves a few k-points and interpolates to the rest, and the search's trials take a coarser mesh. The other methods are such single points on r²SCAN's deciding structures, on 25 k-points, scaled to their own volume of Ru: PBEsol (360 eV, lengths × 0.9954) and RPBE (360 eV, lengths × 1.0116). Lengths, charges and moments are r²SCAN's. A route is a chain of hops that carries As on without end, at least partly along the named direction, and its migration barrier is its highest point over that defect's lowest form. A guest and its vacancy or extra atom travel together, within about half the cell's width, so routes on which they part are left out. Each activation energy counts from the lowest state in its own cell, so where the boundary binds the mover it can have a higher one than the crystal and still carry more. An activation energy adds the cost of forming that defect from the lowest state of As in the same cell, with the host's atoms taken from or given to the perfect crystal.", "known_errors": "In random cases without a gap, a second search, twice as hard and on another potential, changed the easiest direction's value by 0.03 eV on average (2% of the mean value), and by over 0.1 eV in 4 of 32, and the other direction's by 0.02 eV on average (1% of the mean value), and by over 0.1 eV in 3 of 32. In tests, mostly of metals' grain boundaries, a new search in a cell of about twice the area changed the easiest direction's value by 0.15 eV on average (8% of the mean value), and by over 0.1 eV in 7 of 12, and the other direction's by 0.13 eV on average (6% of the mean value), and by over 0.1 eV in 3 of 11. One ordered boundary or interface at 0 K isn't a real one, which is more disordered and has many routes.", "lab_check": "This sort missed its lab check, of activation energies in metals. Differences between guests in one metal were off by 0.41 eV, or 148% of their measured size. Differences between metals' self-diffusion were off by 0.50 eV, or 54% of their measured size. Most guests' measurements are of the triple product, which includes segregation, and were compared with the route's top over the guest in the perfect crystal. The median of three of our higher-energy boundaries stood for a polycrystal. Each was taken in its easiest direction, though a real polycrystal needs the harder ones too.", "clean_boundary": {"method": "r²SCAN", "crystal": "hcp", "disorientation_deg": 64.8, "energy_J_m2": 0.768, "excess_volume_A": 0.13, "work_of_separation_J_m2": 6.07, "roomiest_hole_radius_A": 2.03, "roomiest_hole_radius_in_the_bulk_A": 1.89, "repeat_in_coincidence_cells": 1, "found_by": "A search of 2,347 trials on interatomic potentials, ranked by the learned PET-MAD, varied the grains' slide, the boundary's number of atoms and its repeat, at the crystal's composition. r²SCAN relaxed the lowest candidates, and this is the lowest of those that ended soundly, or the simplest that ties with it."}, "in_the_perfect_crystal": [{"defect": "As on a site", "searched": {"PET-MAD": {"starts": 5, "forms": 1}, "r²SCAN": {"forms": 1}}, "forms": [{"form": "A", "As": {"neighbours_A": {"Ru": [2.66, 2.66, 2.66, 2.66, 2.66, 2.67, 2.73, 2.74, 2.74, 2.74, 2.74, 2.74]}, "next_atom_beyond_those_A": 3.78, "Voronoi_volume_A3": 13.9, "from_the_nearest_Ru_site_A": 0.0, "Bader_charge_e": -0.15}, "over_the_lowest_form_eV": {"r²SCAN": 0.0}}], "lowest_form_over_the_lowest_state_of_As_here_eV": {"r²SCAN": 0.0, "PBEsol": 0.0, "RPBE": 0.0}}, {"defect": "As in place of Ru, with one Ru vacancy", "searched": {"PET-MAD": {"starts": 40, "forms": 11, "paths": 30}, "r²SCAN": {"forms": 2, "paths": 3, "further_tops_looked_at": 1}}, "forms": [{"form": "A", "As": {"neighbours_A": {"Ru": [2.6, 2.6, 2.63, 2.63, 2.72, 2.73, 2.74, 2.75, 2.75, 2.81, 2.81]}, "next_atom_beyond_those_A": 3.7, "Voronoi_volume_A3": 15.2, "from_the_nearest_Ru_site_A": 0.13, "Bader_charge_e": -0.17}, "emptiest_Ru_site_before_it_was_emptied": {"neighbours_A": {"Ru": [2.64, 2.64, 2.64, 2.64, 2.64, 2.64, 2.7, 2.7, 2.7, 2.7, 2.7, 2.7]}, "next_atom_beyond_those_A": 3.78, "Voronoi_volume_A3": 13.5}, "nearest_atom_to_that_site_now_A": 2.51, "As_to_that_A": 2.51, "over_the_lowest_form_eV": {"r²SCAN": 0.0}}], "lowest_form_over_the_lowest_state_of_As_here_eV": {"r²SCAN": 2.22, "PBEsol": 2.45, "RPBE": 2.1}, "main_hops": [{"hop": 1, "between_forms": ["A", "A"], "atoms_that_move_A": [["As", 2.38]], "As_at_the_top": {"neighbours_A": {"Ru": [2.39, 2.39, 2.39, 2.39]}, "next_atom_beyond_those_A": 3.01, "Voronoi_volume_A3": 17.1, "Bader_charge_e": 0.04}, "top_over_its_two_ends_eV": {"r²SCAN": [0.39, 0.39]}, "top_over_the_lowest_form_eV": {"r²SCAN": 0.39}}, {"hop": 2, "between_forms": ["A", "A"], "atoms_that_move_A": [["Ru", 2.69]], "Ru_at_the_top": {"neighbours_A": {"As": [2.36], "Ru": [2.44, 2.54, 2.55, 2.76, 2.76, 2.96, 2.97]}, "next_atom_beyond_those_A": 3.39, "Voronoi_volume_A3": 17.0, "Bader_charge_e": 0.04}, "top_over_its_two_ends_eV": {"r²SCAN": [1.95, 1.95]}, "top_over_the_lowest_form_eV": {"r²SCAN": 1.95}}], "lowest_route_in_any_direction": {"hops_in_a_repeat": 5, "repeat_A": 2.7, "highest_hop": 2, "migration_barrier_eV": {"r²SCAN": 1.95, "PBEsol": 2.03, "RPBE": 1.8}}}, {"defect": "As as an interstitial, or on a site beside an interstitial Ru atom", "not_calculated": "The learned potential put this defect's forms, and any routes that it found, over 1 eV above another's."}], "at_the_boundary": [{"defect": "As on a site", "searched": {"PET-MAD": {"starts": 20, "forms": 4}, "r²SCAN": {"forms": 1}}, "forms": [{"form": "A", "As": {"height_A": 1.29, "neighbours_A": {"Ru": [2.5, 2.62, 2.63, 2.63, 2.67, 2.68, 2.68, 2.71, 2.72, 2.77, 2.85]}, "next_atom_beyond_those_A": 3.65, "Voronoi_volume_A3": 14.1, "from_the_nearest_Ru_site_A": 0.05, "Bader_charge_e": -0.15}, "over_the_lowest_form_eV": {"r²SCAN": 0.0}}], "lowest_form_over_the_lowest_state_of_As_here_eV": {"r²SCAN": 0.0, "PBEsol": 0.0, "RPBE": 0.0}}, {"defect": "As in place of Ru, with one Ru vacancy", "searched": {"PET-MAD": {"starts": 164, "forms": 134, "paths": 398}, "r²SCAN": {"forms": 13, "paths": 12, "further_tops_looked_at": 5}}, "forms": [{"form": "A", "As": {"height_A": 0.92, "neighbours_A": {"Ru": [2.4, 2.44, 2.48, 2.51, 2.6, 2.76, 2.82]}, "next_atom_beyond_those_A": 3.27, "Voronoi_volume_A3": 16.7, "from_the_nearest_Ru_site_A": 1.36, "Bader_charge_e": -0.06}, "emptiest_Ru_site_before_it_was_emptied": {"height_A": 1.25, "neighbours_A": {"Ru": [2.5, 2.61, 2.63, 2.65, 2.65, 2.67, 2.67, 2.67, 2.68, 2.75, 2.76]}, "next_atom_beyond_those_A": 3.64, "Voronoi_volume_A3": 13.8}, "nearest_atom_to_that_site_now_A": 1.39, "As_to_that_A": 1.39, "over_the_lowest_form_eV": {"r²SCAN": 0.0}}, {"form": "B", "As": {"height_A": 1.31, "neighbours_A": {"Ru": [2.48, 2.55, 2.58, 2.66, 2.69, 2.72, 2.73, 2.74, 2.8, 2.86]}, "next_atom_beyond_those_A": 3.56, "Voronoi_volume_A3": 15.5, "from_the_nearest_Ru_site_A": 0.1, "Bader_charge_e": -0.15}, "emptiest_Ru_site_before_it_was_emptied": {"height_A": 1.25, "neighbours_A": {"Ru": [2.5, 2.61, 2.63, 2.65, 2.65, 2.67, 2.67, 2.67, 2.68, 2.75, 2.76]}, "next_atom_beyond_those_A": 3.64, "Voronoi_volume_A3": 13.8}, "nearest_atom_to_that_site_now_A": 2.38, "As_to_that_A": 2.57, "over_the_lowest_form_eV": {"r²SCAN": 0.05}}, {"form": "C", "As": {"height_A": 1.05, "neighbours_A": {"Ru": [2.57, 2.6, 2.66, 2.67, 2.69, 2.71, 2.77, 2.77, 2.82, 2.87]}, "next_atom_beyond_those_A": 3.49, "Voronoi_volume_A3": 16.4, "from_the_nearest_Ru_site_A": 0.2, "Bader_charge_e": -0.15}, "emptiest_Ru_site_before_it_was_emptied": {"height_A": 1.25, "neighbours_A": {"Ru": [2.5, 2.61, 2.63, 2.65, 2.65, 2.67, 2.67, 2.67, 2.68, 2.75, 2.76]}, "next_atom_beyond_those_A": 3.64, "Voronoi_volume_A3": 13.8}, "nearest_atom_to_that_site_now_A": 2.3, "As_to_that_A": 2.3, "over_the_lowest_form_eV": {"r²SCAN": 0.26}}, {"form": "D", "As": {"height_A": 0.01, "neighbours_A": {"Ru": [2.58, 2.6, 2.68, 2.72, 2.72, 2.72, 2.73, 2.75, 2.77, 2.85, 2.86]}, "next_atom_beyond_those_A": 3.72, "Voronoi_volume_A3": 15.4, "from_the_nearest_Ru_site_A": 0.1, "Bader_charge_e": -0.2}, "emptiest_Ru_site_before_it_was_emptied": {"height_A": 1.25, "neighbours_A": {"Ru": [2.5, 2.61, 2.63, 2.65, 2.65, 2.67, 2.67, 2.67, 2.68, 2.75, 2.76]}, "next_atom_beyond_those_A": 3.64, "Voronoi_volume_A3": 13.8}, "nearest_atom_to_that_site_now_A": 2.39, "As_to_that_A": 2.67, "over_the_lowest_form_eV": {"r²SCAN": 0.39}}, {"form": "E", "As": {"height_A": 1.29, "neighbours_A": {"Ru": [2.49, 2.61, 2.63, 2.65, 2.65, 2.66, 2.67, 2.69, 2.7, 2.85]}, "next_atom_beyond_those_A": 3.64, "Voronoi_volume_A3": 15.1, "from_the_nearest_Ru_site_A": 0.07, "Bader_charge_e": -0.18}, "emptiest_Ru_site_before_it_was_emptied": {"height_A": 0.0, "neighbours_A": {"Ru": [2.65, 2.65, 2.67, 2.67, 2.69, 2.69, 2.73, 2.73, 2.75, 2.75, 2.76, 2.76]}, "next_atom_beyond_those_A": 3.81, "Voronoi_volume_A3": 14.2}, "nearest_atom_to_that_site_now_A": 2.63, "As_to_that_A": 2.78, "over_the_lowest_form_eV": {"r²SCAN": 0.51}}, {"form": "F", "As": {"height_A": 1.28, "neighbours_A": {"Ru": [2.49, 2.61, 2.62, 2.64, 2.65, 2.65, 2.7, 2.7, 2.74, 2.77, 2.83]}, "next_atom_beyond_those_A": 3.68, "Voronoi_volume_A3": 14.0, "from_the_nearest_Ru_site_A": 0.03, "Bader_charge_e": -0.17}, "emptiest_Ru_site_before_it_was_emptied": {"height_A": 1.25, "neighbours_A": {"Ru": [2.5, 2.61, 2.63, 2.65, 2.65, 2.67, 2.67, 2.67, 2.68, 2.75, 2.76]}, "next_atom_beyond_those_A": 3.64, "Voronoi_volume_A3": 13.8}, "nearest_atom_to_that_site_now_A": 2.27, "As_to_that_A": 3.65, "over_the_lowest_form_eV": {"r²SCAN": 0.56}}, {"form": "G", "As": {"height_A": 0.14, "neighbours_A": {"Ru": [2.53, 2.62, 2.68, 2.71, 2.75, 2.75, 2.81, 2.81, 2.83, 2.86, 2.89]}, "next_atom_beyond_those_A": 3.63, "Voronoi_volume_A3": 16.0, "from_the_nearest_Ru_site_A": 0.22, "Bader_charge_e": -0.18}, "emptiest_Ru_site_before_it_was_emptied": {"height_A": 2.32, "neighbours_A": {"Ru": [2.61, 2.65, 2.65, 2.65, 2.66, 2.67, 2.68, 2.69, 2.71, 2.72, 2.73, 2.73]}, "next_atom_beyond_those_A": 3.73, "Voronoi_volume_A3": 13.6}, "nearest_atom_to_that_site_now_A": 2.54, "As_to_that_A": 2.54, "over_the_lowest_form_eV": {"r²SCAN": 0.68}}, {"form": "H", "As": {"height_A": 0.05, "neighbours_A": {"Ru": [2.63, 2.67, 2.67, 2.67, 2.7, 2.71, 2.75, 2.76, 2.77, 2.78, 2.86]}, "next_atom_beyond_those_A": 3.74, "Voronoi_volume_A3": 15.4, "from_the_nearest_Ru_site_A": 0.08, "Bader_charge_e": -0.2}, "emptiest_Ru_site_before_it_was_emptied": {"height_A": 2.32, "neighbours_A": {"Ru": [2.61, 2.65, 2.65, 2.65, 2.66, 2.67, 2.68, 2.69, 2.71, 2.72, 2.73, 2.73]}, "next_atom_beyond_those_A": 3.73, "Voronoi_volume_A3": 13.6}, "nearest_atom_to_that_site_now_A": 2.59, "As_to_that_A": 2.68, "over_the_lowest_form_eV": {"r²SCAN": 0.76}}, {"form": "I", "As": {"height_A": 2.23, "neighbours_A": {"Ru": [2.59, 2.62, 2.62, 2.69, 2.71, 2.72, 2.72, 2.76, 2.77, 2.78, 2.8]}, "next_atom_beyond_those_A": 3.75, "Voronoi_volume_A3": 15.2, "from_the_nearest_Ru_site_A": 0.1, "Bader_charge_e": -0.19}, "emptiest_Ru_site_before_it_was_emptied": {"height_A": 0.0, "neighbours_A": {"Ru": [2.65, 2.65, 2.67, 2.67, 2.69, 2.69, 2.73, 2.73, 2.75, 2.75, 2.76, 2.76]}, "next_atom_beyond_those_A": 3.81, "Voronoi_volume_A3": 14.2}, "nearest_atom_to_that_site_now_A": 2.59, "As_to_that_A": 2.59, "over_the_lowest_form_eV": {"r²SCAN": 0.91}}], "lowest_form_over_the_lowest_state_of_As_here_eV": {"r²SCAN": 1.68, "PBEsol": 1.89, "RPBE": 1.57}, "main_hops": [{"hop": 1, "between_forms": ["E", "D"], "atoms_that_move_A": [["As", 2.7]], "As_at_the_top": {"height_A": 0.82, "neighbours_A": {"Ru": [2.34, 2.34, 2.43]}, "next_atom_beyond_those_A": 2.74, "Voronoi_volume_A3": 17.5, "Bader_charge_e": 0.02}, "top_over_its_two_ends_eV": {"r²SCAN": [0.39, 0.51]}, "top_over_the_lowest_form_eV": {"r²SCAN": 0.9}}, {"hop": 2, "between_forms": ["I", "H"], "atoms_that_move_A": [["As", 2.57]], "As_at_the_top": {"height_A": 1.25, "neighbours_A": {"Ru": [2.38, 2.4, 2.4, 2.42]}, "next_atom_beyond_those_A": 3.0, "Voronoi_volume_A3": 17.6, "Bader_charge_e": 0.0}, "top_over_its_two_ends_eV": {"r²SCAN": [0.37, 0.53]}, "top_over_the_lowest_form_eV": {"r²SCAN": 1.29}}, {"hop": 3, "between_forms": ["F", "C"], "atoms_that_move_A": [["Ru", 2.59]], "Ru_at_the_top": {"height_A": 1.05, "neighbours_A": {"Ru": [2.44, 2.47, 2.53, 2.53, 2.76, 2.83, 3.03], "As": [2.67]}, "next_atom_beyond_those_A": 3.23, "Voronoi_volume_A3": 16.6, "Bader_charge_e": 0.08}, "top_over_its_two_ends_eV": {"r²SCAN": [1.23, 1.53]}, "top_over_the_lowest_form_eV": {"r²SCAN": 1.79}}, {"hop": 4, "between_forms": ["I", "one that isn't listed"], "atoms_that_move_A": [["Ru", 2.61]], "Ru_at_the_top": {"height_A": 0.06, "neighbours_A": {"As": [2.44], "Ru": [2.52, 2.68, 2.68, 2.73, 2.74, 2.74, 2.75]}, "next_atom_beyond_those_A": 3.43, "Voronoi_volume_A3": 17.7, "Bader_charge_e": 0.04, "moment_muB": 0.62}, "top_over_the_lowest_form_eV": {"r²SCAN": 2.03}}, {"hop": 5, "between_forms": ["D", "G"], "atoms_that_move_A": [["Ru", 2.7]], "Ru_at_the_top": {"height_A": 1.54, "neighbours_A": {"As": [2.34], "Ru": [2.46, 2.51, 2.71, 2.78, 2.78, 2.8, 2.98]}, "next_atom_beyond_those_A": 3.21, "Voronoi_volume_A3": 17.0, "Bader_charge_e": 0.0}, "top_over_its_two_ends_eV": {"r²SCAN": [1.74, 1.44]}, "top_over_the_lowest_form_eV": {"r²SCAN": 2.12}}], "lowest_route_along_[1-100]": {"hops_in_a_repeat": 11, "repeat_A": {"[1-100]": 4.68, "[11-2-3]": 0.0}, "highest_hop": 5, "migration_barrier_eV": {"r²SCAN": 2.12, "PBEsol": 2.15, "RPBE": 1.96}}, "lowest_route_along_[11-2-3]": {"hops_in_a_repeat": 14, "repeat_A": {"[1-100]": 0.0, "[11-2-3]": 5.05}, "highest_hop": 3, "migration_barrier_eV": {"r²SCAN": 1.79, "PBEsol": 1.81, "RPBE": 1.67}}}, {"defect": "As as an interstitial, or on a site beside an interstitial Ru atom", "not_calculated": "The learned potential put this defect's forms, and any routes that it found, over 1 eV above another's."}], "result": {"in the perfect crystal": {"carried_in_r²SCAN_by": "As in place of Ru, with one Ru vacancy", "activation_energy_eV": {"r²SCAN": 4.18, "PBEsol": 4.48, "RPBE": 3.9}}, "along [1-100]": {"carried_in_r²SCAN_by": "As in place of Ru, with one Ru vacancy", "activation_energy_eV": {"r²SCAN": 3.8, "PBEsol": 4.05, "RPBE": 3.54}}, "along [11-2-3]": {"carried_in_r²SCAN_by": "As in place of Ru, with one Ru vacancy", "activation_energy_eV": {"r²SCAN": 3.47, "PBEsol": 3.71, "RPBE": 3.24}}, "segregation_energy_eV_negative_if_bound": {"r²SCAN": -0.52, "PBEsol": -0.53, "RPBE": -0.48}, "easiest_top_over_the_lowest_state_in_the_perfect_crystal_eV": {"r²SCAN": 2.95, "PBEsol": 3.18, "RPBE": 2.75}, "easiest_direction_less_the_perfect_crystal_eV": {"r²SCAN": -0.71, "PBEsol": -0.77, "RPBE": -0.66}, "agreement": "The methods agree on the sign. In r²SCAN, PBEsol and RPBE the activation energy is lower along the boundary. They span 0.11 eV, or 14% of the largest.", "with_the_segregation_energy_counted": {"about": "That difference plus the segregation energy is the change in the activation energy of the flux of As, while it's dilute and in equilibrium with the perfect crystal. A strongly bound one soon fills its sites, and then gains less.", "easiest_direction_less_the_perfect_crystal_eV": {"r²SCAN": -1.23, "PBEsol": -1.3, "RPBE": -1.15}, "agreement": "The methods agree on the sign. In r²SCAN, PBEsol and RPBE that flux has a lower activation energy along the boundary. They span 0.15 eV, or 12% of the largest."}, "log10_rates": {"about": "The common logarithm of (kT/h) exp(−E/kT), per second, with that activation energy as E. The prefactor is assumed, and entropies and correlation are left out, so it may be off by a few powers of ten.", "at_100_C": {"easiest direction": {"r²SCAN": -34.0, "PBEsol": -37.2, "RPBE": -30.9, "spread": 6.3}, "perfect crystal": {"r²SCAN": -43.6, "PBEsol": -47.6, "RPBE": -39.8, "spread": 7.8}}, "at_400_C": {"easiest direction": {"r²SCAN": -12.8, "PBEsol": -14.6, "RPBE": -11.1, "spread": 3.5}, "perfect crystal": {"r²SCAN": -18.1, "PBEsol": -20.4, "RPBE": -16.1, "spread": 4.3}}}}, "structures": {"of": "As in place of Ru, with one Ru vacancy, at the boundary, relaxed in r²SCAN", "cell_A": [[9.3673, 5.0477, 0.0], [0.0, 10.0955, 0.0], [0.0, 0.0, 25.3809]], "boundary_at_z_A": 12.69, "symbols": "Ru Ru Ru Ru Ru Ru Ru Ru Ru Ru Ru Ru Ru Ru Ru Ru Ru Ru Ru Ru Ru Ru Ru Ru Ru Ru Ru Ru Ru Ru Ru Ru Ru Ru Ru Ru Ru Ru Ru Ru Ru Ru Ru Ru Ru Ru Ru Ru Ru Ru Ru Ru Ru Ru Ru Ru Ru Ru Ru Ru Ru Ru Ru Ru Ru Ru Ru Ru Ru Ru Ru Ru Ru Ru Ru Ru Ru Ru Ru Ru Ru Ru Ru Ru Ru Ru Ru Ru Ru Ru Ru Ru Ru Ru Ru Ru Ru Ru Ru Ru Ru Ru Ru Ru Ru Ru Ru Ru Ru Ru Ru Ru Ru Ru Ru Ru Ru Ru Ru Ru Ru Ru Ru Ru Ru Ru Ru Ru Ru Ru Ru Ru Ru Ru Ru Ru Ru Ru Ru Ru Ru Ru Ru Ru Ru Ru Ru Ru Ru Ru Ru Ru Ru Ru Ru Ru Ru Ru Ru Ru Ru Ru Ru Ru Ru Ru Ru Ru Ru Ru Ru Ru Ru Ru As", "lowest_form_A": [[0.76, 2.33, 0.0], [1.58, 4.86, 0.0], [3.11, 3.06, 1.25], [3.92, 0.54, 1.25], [3.11, 3.06, 24.13], [3.92, 0.54, 24.13], [0.76, 7.38, 0.0], [1.58, 9.9, 0.0], [3.11, 8.11, 1.25], [3.92, 5.59, 1.25], [3.11, 8.11, 24.13], [3.92, 5.59, 24.13], [5.45, 7.38, 0.0], [6.26, 9.9, 0.0], [7.79, 8.11, 1.25], [8.6, 5.59, 1.25], [7.79, 8.11, 24.13], [8.6, 5.59, 24.13], [5.45, 12.43, 0.0], [6.26, 14.95, 0.0], [7.79, 13.16, 1.25], [8.6, 10.64, 1.25], [7.79, 13.16, 24.13], [8.6, 10.64, 24.13], [1.58, 1.25, 2.33], [0.76, 3.78, 2.33], [3.91, 1.97, 3.51], [3.12, 4.5, 3.51], [1.56, 2.7, 4.63], [0.79, 0.18, 4.63], [3.91, 3.43, 5.79], [3.13, 0.91, 5.78], [0.78, 1.63, 6.94], [1.57, 4.15, 6.92], [3.13, 2.36, 8.08], [3.92, 4.89, 8.05], [0.78, 3.08, 9.24], [1.58, 0.55, 9.19], [3.92, 1.25, 10.34], [3.18, 3.82, 10.31], [3.94, 2.68, 12.69], [3.12, 0.17, 12.67], [1.56, 1.95, 13.85], [0.74, 4.52, 13.87], [3.1, 3.78, 14.99], [3.9, 1.27, 15.0], [0.78, 3.08, 16.14], [1.56, 0.55, 16.18], [3.11, 2.35, 17.3], [3.89, 4.87, 17.3], [0.77, 1.62, 18.46], [1.55, 4.14, 18.46], [3.9, 3.42, 19.59], [3.12, 0.9, 19.59], [1.56, 2.69, 20.75], [0.78, 0.17, 20.75], [3.9, 1.97, 21.87], [3.12, 4.49, 21.87], [0.76, 3.77, 23.05], [1.58, 1.25, 23.06], [1.58, 6.3, 2.33], [0.76, 8.82, 2.33], [3.91, 7.02, 3.51], [3.12, 9.55, 3.51], [1.57, 7.75, 4.63], [0.79, 5.22, 4.63], [3.91, 8.48, 5.78], [3.12, 5.95, 5.79], [0.79, 6.67, 6.92], [1.57, 9.21, 6.94], [3.13, 7.4, 8.07], [3.91, 9.91, 8.07], [0.78, 8.13, 9.2], [1.55, 5.62, 9.22], [3.92, 6.32, 10.36], [3.1, 8.84, 10.37], [1.56, 7.04, 11.42], [0.83, 9.59, 11.48], [3.93, 7.75, 12.7], [3.09, 5.22, 12.67], [1.58, 7.03, 13.93], [0.77, 9.54, 13.94], [3.1, 8.83, 15.02], [3.91, 6.31, 15.02], [0.77, 8.11, 16.19], [1.56, 5.59, 16.17], [3.11, 7.39, 17.3], [3.9, 9.93, 17.31], [0.78, 6.66, 18.47], [1.56, 9.19, 18.46], [3.9, 8.47, 19.59], [3.12, 5.95, 19.59], [1.56, 7.74, 20.75], [0.78, 5.21, 20.75], [3.9, 7.02, 21.87], [3.12, 9.54, 21.87], [0.76, 8.82, 23.05], [1.58, 6.3, 23.05], [6.27, 6.3, 2.33], [5.45, 8.82, 2.33], [8.6, 7.02, 3.51], [7.8, 9.55, 3.51], [6.25, 7.74, 4.63], [5.47, 5.22, 4.63], [8.6, 8.49, 5.79], [7.81, 5.96, 5.79], [5.47, 6.67, 6.92], [6.26, 9.2, 6.91], [7.82, 7.41, 8.07], [8.6, 9.91, 8.09], [5.49, 8.13, 9.21], [6.29, 5.61, 9.21], [8.59, 6.29, 10.36], [7.79, 8.85, 10.35], [6.26, 7.04, 11.45], [5.45, 9.55, 11.46], [8.53, 7.76, 12.7], [7.79, 5.23, 12.68], [6.25, 7.02, 13.95], [5.44, 9.55, 13.94], [7.78, 8.86, 15.01], [8.6, 6.31, 15.0], [5.45, 8.12, 16.2], [6.24, 5.59, 16.19], [7.8, 7.4, 17.3], [8.59, 9.91, 17.29], [5.46, 6.66, 18.47], [6.24, 9.18, 18.47], [8.58, 8.47, 19.59], [7.8, 5.95, 19.59], [6.24, 7.74, 20.75], [5.46, 5.21, 20.75], [8.59, 7.02, 21.87], [7.8, 9.54, 21.87], [5.44, 8.82, 23.05], [6.26, 6.3, 23.06], [6.26, 11.34, 2.33], [5.45, 13.87, 2.33], [8.59, 12.07, 3.51], [7.81, 14.6, 3.51], [6.25, 12.79, 4.63], [5.47, 10.27, 4.63], [8.6, 13.52, 5.8], [7.81, 11.0, 5.8], [5.47, 11.72, 6.91], [6.25, 14.24, 6.91], [7.82, 12.44, 8.08], [8.59, 14.98, 8.07], [5.46, 13.18, 9.2], [6.23, 10.66, 9.21], [8.64, 11.38, 10.38], [7.81, 13.87, 10.36], [6.26, 12.09, 11.44], [5.46, 14.62, 11.45], [8.6, 12.8, 12.67], [7.76, 10.3, 12.7], [6.24, 12.08, 13.94], [5.45, 14.6, 13.93], [7.78, 13.89, 15.02], [8.59, 11.37, 15.0], [5.45, 13.16, 16.19], [6.24, 10.64, 16.2], [7.8, 12.45, 17.31], [8.58, 14.97, 17.31], [5.46, 11.71, 18.47], [6.24, 14.23, 18.47], [8.59, 13.52, 19.59], [7.8, 11.0, 19.59], [6.24, 12.78, 20.75], [5.46, 10.26, 20.75], [8.59, 12.06, 21.87], [7.8, 14.59, 21.87], [5.44, 13.87, 23.05], [6.26, 11.34, 23.06], [1.35, 3.29, 11.77]], "top_of_the_easiest_route_A": [[0.76, 2.33, 0.0], [1.58, 4.86, 0.0], [3.11, 3.06, 1.25], [3.92, 0.54, 1.25], [3.11, 3.06, 24.13], [3.92, 0.54, 24.13], [0.76, 7.38, 0.0], [1.58, 9.9, 0.0], [3.11, 8.11, 1.25], [3.92, 5.59, 1.25], [3.11, 8.11, 24.13], [3.92, 5.59, 24.13], [5.45, 7.38, 0.0], [6.26, 9.9, 0.0], [7.79, 8.11, 1.25], [8.6, 5.59, 1.25], [7.79, 8.11, 24.13], [8.6, 5.59, 24.13], [5.45, 12.43, 0.0], [6.26, 14.95, 0.0], [7.79, 13.16, 1.25], [8.6, 10.64, 1.25], [7.79, 13.16, 24.13], [8.6, 10.64, 24.13], [1.58, 1.25, 2.33], [0.77, 3.77, 2.33], [3.92, 1.96, 3.51], [3.13, 4.49, 3.51], [1.57, 2.68, 4.63], [0.8, 0.16, 4.63], [3.92, 3.42, 5.79], [3.14, 0.9, 5.79], [0.8, 1.61, 6.92], [1.58, 4.13, 6.91], [3.14, 2.33, 8.07], [3.93, 4.86, 8.07], [0.8, 3.06, 9.19], [1.59, 0.5, 9.22], [3.96, 1.25, 10.33], [3.12, 3.79, 10.37], [0.77, 4.51, 11.44], [3.97, 2.72, 12.69], [3.24, 0.2, 12.65], [0.99, 0.56, 13.74], [0.77, 4.55, 13.97], [3.07, 3.82, 15.0], [3.86, 1.29, 15.01], [0.79, 3.09, 16.14], [1.54, 0.56, 16.21], [3.1, 2.36, 17.3], [3.88, 4.89, 17.3], [0.76, 1.64, 18.48], [1.54, 4.16, 18.45], [3.89, 3.44, 19.59], [3.11, 0.92, 19.6], [1.55, 2.7, 20.75], [0.77, 0.18, 20.76], [3.9, 1.98, 21.87], [3.11, 4.5, 21.87], [0.76, 3.78, 23.05], [1.58, 1.26, 23.06], [1.58, 6.29, 2.32], [0.77, 8.82, 2.33], [3.91, 7.01, 3.51], [3.13, 9.54, 3.51], [1.57, 7.73, 4.63], [0.79, 5.21, 4.63], [3.92, 8.46, 5.78], [3.14, 5.93, 5.79], [0.8, 6.66, 6.92], [1.58, 9.18, 6.94], [3.15, 7.38, 8.07], [3.92, 9.91, 8.06], [0.79, 8.09, 9.18], [1.58, 5.56, 9.19], [3.95, 6.3, 10.37], [3.15, 8.8, 10.35], [1.6, 7.0, 11.42], [0.84, 9.45, 11.59], [3.93, 7.76, 12.68], [3.11, 5.25, 12.72], [1.5, 7.12, 13.9], [3.08, 8.85, 15.0], [3.9, 6.33, 15.02], [0.75, 8.14, 16.2], [1.56, 5.62, 16.18], [3.11, 7.42, 17.3], [3.88, 9.95, 17.32], [0.77, 6.69, 18.44], [1.55, 9.21, 18.47], [3.89, 8.49, 19.6], [3.11, 5.95, 19.58], [1.55, 7.75, 20.75], [0.77, 5.23, 20.76], [3.9, 7.03, 21.87], [3.11, 9.55, 21.87], [0.76, 8.83, 23.05], [1.58, 6.3, 23.06], [6.27, 6.29, 2.32], [5.45, 8.82, 2.33], [8.6, 7.01, 3.51], [7.81, 9.54, 3.51], [6.25, 7.73, 4.63], [5.48, 5.2, 4.63], [8.6, 8.46, 5.79], [7.82, 5.94, 5.79], [5.48, 6.65, 6.91], [6.26, 9.17, 6.91], [7.83, 7.39, 8.07], [8.61, 9.91, 8.07], [5.49, 8.1, 9.19], [6.3, 5.58, 9.2], [8.61, 6.28, 10.38], [7.82, 8.81, 10.39], [6.29, 7.0, 11.46], [5.5, 9.52, 11.43], [8.7, 7.67, 12.74], [7.82, 5.2, 12.72], [6.26, 7.06, 13.94], [5.43, 9.57, 13.94], [7.78, 8.88, 15.02], [8.5, 6.4, 15.11], [5.42, 8.15, 16.18], [6.23, 5.62, 16.19], [7.78, 7.42, 17.35], [8.57, 9.93, 17.31], [5.45, 6.68, 18.47], [6.22, 9.21, 18.46], [8.58, 8.49, 19.6], [7.79, 5.97, 19.6], [6.23, 7.75, 20.76], [5.45, 5.22, 20.75], [8.59, 7.03, 21.88], [7.8, 9.55, 21.87], [5.44, 8.82, 23.05], [6.26, 6.3, 23.05], [6.27, 11.34, 2.32], [5.45, 13.86, 2.33], [8.6, 12.06, 3.51], [7.81, 14.59, 3.51], [6.26, 12.78, 4.63], [5.48, 10.26, 4.63], [8.6, 13.52, 5.78], [7.82, 10.99, 5.79], [5.48, 11.7, 6.91], [6.26, 14.22, 6.91], [7.82, 12.43, 8.07], [8.61, 14.96, 8.08], [5.49, 13.16, 9.19], [6.26, 10.63, 9.2], [8.62, 11.34, 10.36], [7.82, 13.87, 10.38], [6.28, 12.06, 11.44], [5.48, 14.58, 11.45], [8.58, 12.77, 12.7], [7.79, 10.26, 12.69], [6.27, 12.1, 13.93], [5.47, 14.62, 13.93], [7.8, 13.91, 15.03], [8.6, 11.38, 15.01], [5.47, 13.19, 16.17], [6.2, 10.67, 16.17], [7.78, 12.45, 17.31], [8.57, 14.98, 17.32], [5.44, 11.73, 18.47], [6.23, 14.25, 18.47], [8.57, 13.54, 19.6], [7.79, 11.01, 19.59], [6.24, 12.8, 20.76], [5.46, 10.27, 20.76], [8.59, 12.07, 21.87], [7.8, 14.6, 21.88], [5.44, 13.87, 23.06], [6.26, 11.35, 23.06], [1.59, 1.99, 11.57]]}, "run_times": ["search for forms and paths on the learned potential PET-MAD, 15 runs (95 to 176 atoms): 2 to 3,051 s each on 8 vCPUs (AMD EPYC, Intel Xeon).", "search for forms and paths on the learned potential PET-MAD, 2 runs (175 to 177 atoms): 1,025 to 5,327 s each on 16 vCPUs (AMD EPYC).", "force constants on the learned potential PET-MAD, from which DFT's optimiser starts, 8 runs (175 to 176 atoms): 53 to 252 s each on 8 vCPUs (AMD EPYC, Intel Xeon).", "r²SCAN relaxations of forms, paths and saddles in the DFT code, 10 runs (175 to 176 atoms): 16 to 112 s each on one H100.", "r²SCAN single point, with a search for lower electronic states, in the DFT code, 15 runs (175 to 176 atoms): 63 to 85 s each on one H100.", "PBEsol stresses of the perfect crystal, for its lattice, in the DFT code (2 atoms): 13 s on 16 vCPUs (AMD EPYC).", "PBEsol single point, with a search for lower electronic states, in the DFT code, 5 runs (175 to 176 atoms): 29 to 35 s each on one H100.", "RPBE stresses of the perfect crystal, for its lattice, in the DFT code (2 atoms): 13 s on 16 vCPUs (AMD EPYC).", "RPBE single point, with a search for lower electronic states, in the DFT code, 6 runs (175 to 176 atoms): 27 to 36 s each on one H100.", "r²SCAN single point, with a search for lower electronic states, in the DFT code (176 atoms): 61 s on one H200.", "PBEsol single point, with a search for lower electronic states, in the DFT code (176 atoms): 31 s on one H200.", "r²SCAN relaxations of forms, paths and saddles in the DFT code, 7 runs (95 to 96 atoms): 157 to 652 s each on 8 vCPUs (AMD EPYC 9755).", "r²SCAN single point, with a search for lower electronic states, in the DFT code, 5 runs (95 to 96 atoms): 676 to 1,375 s each on 8 vCPUs (AMD EPYC, AMD EPYC 9755).", "PBEsol single point, with a search for lower electronic states, in the DFT code, 4 runs (95 to 96 atoms): 238 to 555 s each on 8 vCPUs (AMD EPYC, AMD EPYC 9755).", "RPBE single point, with a search for lower electronic states, in the DFT code, 4 runs (95 to 96 atoms): 251 to 683 s each on 8 vCPUs (AMD EPYC, AMD EPYC 9755)."]}